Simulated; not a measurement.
{"formula": "Pb2O3", "space_group": "R-3", "property": "point defect", "of": {"defect": "Cl on O's site"}, "method": {"name": "HSE06 supercell at one k-point, with the atoms held where r²SCAN+rVV10 left them after a search in PBEsol, and corrected for its size", "program": "VASP 6.6.1, with our DFT code for the band gap and the permittivities, and pydefect 0.10.1 for the correction"}, "notes": ["Charges from +1 to −1 were calculated, in a supercell of 60 atoms whose images lie 10.6 Å apart. There, at one mean-value k-point, away from Γ, VASP relaxed eleven defect structures with PBEsol, and then, with r²SCAN+rVV10, the best at each charge that the defect held. A relaxation stops, often at its first step in the second functional, once it is predicted to gain under 4 meV more in the first or 8 meV in the second, and that gain is counted. One that runs out of steps may have up to 50 meV left. The size correction (after Kumagai and Oba) uses a static permittivity of 15.2 to 15.6 by axis.", "Only the nearest neighbours are listed, so longer bonds may be left out.", "The remaining notes are on the crystal's structure and ground state.", "The gap in r²SCAN+rVV10 is typically 20 to 30% too narrow, by our tests."], "caution": "Some of these results are doubtful; see the notes after them.", "structure": {"cell": {"a": 5.712, "c": 17.947}, "sites": [["Pb", "6c", 0, 0, 0.1242], ["Pb", "6c", 0, 0, 0.3381], ["O", "18f", 0.0082, 0.3648, 0.9338]], "relaxed_in": "r²SCAN+rVV10", "starting_structure": "a calculated one from the Open Quantum Materials Database"}, "values": {"host_band_gap_eV": 2.28, "stable_charges": null, "transition_levels": [{"charges": "+1/-1", "above_valence_band_eV": null, "below_conduction_band_eV": null}]}, "ground_state": {"method": "r²SCAN+rVV10", "program": "our DFT code", "energy_above_hull_meV_per_atom": 38, "magnetic_order": "none"}, "notes_on_the_results": {"notes": ["VASP then ran HSE06 on four of the defect's structures and on the perfect cell, with the atoms held. Those are the states that were stable in r²SCAN or might become so, and the hybrid hasn't tested any other charge. The valence-band top is the perfect cell's highest level, moved by r²SCAN's step from its k-point to the true top, and the gap of 2.3 eV is HSE06's by our DFT code. These values leave out spin–orbit coupling, which narrows the ground state's gap by 0.06 eV.", "As the Fermi level rises through the gap, the defect's charge seems to go from +1 to −1. (+1/−1) isn't settled: at a charge of 0, the study in r²SCAN, with self-interaction taken out, traps its electron, and the hybrid binds it less than that study does, and by under 0.6 eV if at all, on a structure from that study. Whatever that state's energy, the charges +1 and −1 cross 1.66 eV above the valence-band top and 0.62 eV below the conduction-band bottom, so the donor level is at least that deep. The charge of −1 may not be stable at all, since the state at a charge of 0 may lie lower.", "Counting from the valence-band top, the study from r²SCAN+rVV10's energies, in the same gap, has (+1/−1) at 1.55 eV.", "At a charge of +1, it has 4 Pb at 2.63 to 2.95 Å and 1 O at 3.20 Å, where O had 4 Pb at 2.17 to 3.13 Å and 1 O at 3.23 Å, and lies 0.5 Å off the site. At a charge of −1, it has 5 Pb at 2.73 to 3.32 Å and 3 O at 3.04 to 3.31 Å, where O had 4 Pb at 2.17 to 3.13 Å and 3 O at 3.11 to 3.23 Å, and lies 0.9 Å off the site.", "These further numbers aren't settled. A state at a charge of 0 isn't counted, since a carrier is bound less than in r²SCAN with its self-interaction taken out. If it is counted, then by HSE06's own states, at +1, 0 and −1, the metastable (+1/0) lies 0.40 eV below the conduction-band bottom.", "The remaining notes are on the crystal's structure and ground state.", "The crystal lies 38 meV per atom above another structure of this formula, one from the Materials Project in space group P2_1/c."], "on_the_method": {"known_error": "Twenty donors' levels were 0.13 eV from measured ones on average, but the eight deeper than 0.1 eV were 0.3 off and the worst 1.2."}}, "run_times": {"this_property": ["Our DFT code, r²SCAN single point, 2 runs (10 atoms): 4 s (4×4×4 k-mesh) and 11 s (245 k-points) on 4 vCPUs (AMD EPYC).", "Our DFT code, r²SCAN single point with band energies, 4 runs (10 atoms): from 5 s (100 k-points, bands at 4 k-points) to 10 s (4×4×4 k-mesh, bands at 72 k-points) on 4 vCPUs (AMD EPYC), summing to 29 s.", "Our DFT code, HSE06 single point with band energies (10 atoms, 4×4×4 k-mesh, bands at 4 k-points): 57 s on 16 vCPUs (AMD EPYC).", "Our DFT code, r²SCAN DFPT Γ-point phonons, permittivity and Born charges with their ground state (10 atoms, 98 k-points, further k-points of its own for the field's response): 32 s on 16 vCPUs (AMD EPYC).", "pydefect, finite-size charge corrections, 21 runs: 2 to 3 s each on 4 vCPUs (AMD EPYC), summing to 53 s.", "Its runs, timed or not, include those on the perfect crystal, and the semilocal search for the defect's structures."]}}